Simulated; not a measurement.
{"reaction": "SiMe3(OSiH3) → SiMe2(OSiH3) + Me", "what": "Loss of Me from trimethyl(siloxy)silane as a radical, in the gas", "ligands": {"Me": "methyl", "OSiH3": "siloxo"}, "about": "Each species is calculated as one uncharged molecule in vacuum, in its lowest form found, whatever its form in a real solid, liquid or vapour. Molecules are chosen to fill series, and some have never been made.", "series": ["Loss of Me from MMe3(OSiH3) as a radical, in the gas", "Loss of X from Si(OSiH3)X3 as a radical, in the gas", "Loss of Me from SiMe3Z as a radical, in the gas"], "method": {"program": "The DFT code, in Gaussian basis sets, with all electrons and scalar relativity (X2C).", "structures": "Shapes, conformers and spins were searched with the learned potential OrbMol-v2. The lowest few of each spin were then relaxed in PBE0-D3(BJ), which also gave the harmonic vibrations. That used x2c-TZVPPall on C and H, and the energies' basis on other atoms.", "energies": "Single points on those structures, each with a search for lower electronic states, in x2c-TZVPPall (quadruple zeta from K on) with added diffuse functions, and with no counterpoise correction. Open shells are unrestricted, and so is a singlet where that lowers it. Each species has the spin that is lowest in ωB97M-V, which is the main method. ωB97M(2) is a double hybrid.", "CCSD(T)": "On restricted Hartree–Fock orbitals, in x2c-TZVPPall, plus MP2's change on going to x2c-QZVPPall with added diffuse functions. Hf to Hg instead have cc-pwCVTZ-PP and cc-pwCVQZ-PP, with core potentials. The valence is correlated, with any shells just under it, and the rest is frozen. It isn't extrapolated to a complete basis.", "thermal_terms": "An ideal gas at 1 bar, of rigid rotors with PBE0-D3(BJ)'s unscaled harmonic vibrations. The entropy of modes under about 100 cm⁻¹ is damped by Grimme's formula. Only one conformer counts, so entropies and free energies of floppy molecules are rough. All the methods share these terms, and the spin–orbit shift.", "charges_and_bond_orders": "Intrinsic charges and spin populations come from the DFT code's own form of intrinsic atomic orbitals, and bond orders are Wiberg–Mayer indices in similar orbitals.", "spin_orbit_coupling": "Only degenerate radicals' first-order lowering is counted, from their PBE0 orbitals, or for a free atom from the DFT code's built-in PBE atom."}, "check_against_measurements": "On 36 measured main-group bond enthalpies (nearly all to H, halogens or alkyls, and none of them to Ga or In), ωB97M-V is off by a mean of 10 kJ/mol (3.1%), and passes the marks that were set beforehand. Its changes between like molecules are 18% off, and 40 of the 40 clear ones have the right sign. The other methods' mean errors are PBE0-D3(BJ) 4.7% on 39, r²SCAN-D4 5.4% on 39, ωB97M(2) 3.3%, CCSD(T) 3.3% on 38. Cases that the two ωB97M functionals were probably fitted to don't count for those.", "check_of_the_search": "Of 139 random reactions that were searched again, with 2.5 times the effort and other random starts, 0 of 263 species and 2 of 32 saddles came out over 4 kJ/mol lower. The largest fall in a barrier was 41 kJ/mol (13%). The reaction enthalpies moved by a mean of 0.1 kJ/mol (0.04%). That leaves out 1 whose repeat hadn't ended.", "products_less_reactants": {"enthalpy_at_298_K_kJ_per_mol": {"ωB97M-V": 402.2, "PBE0-D3(BJ)": 379.6, "r²SCAN-D4": 363.5, "ωB97M(2)": 399.5, "CCSD(T)": 391.6}, "agreement": "The 5 values agree on its sign. They span 39 kJ/mol, or 10% of ωB97M-V's.", "its_parts_kJ_per_mol": {"ωB97M-V electronic energy": 417.3, "spin–orbit shift": 0.0, "PBE0-D3(BJ) zero-point energy": -20.4, "heating to 298 K": 5.3}, "PBE0-D3(BJ)_entropy_at_298_K_J_per_mol_K": 170, "ωB97M-V_Gibbs_energy_at_1_bar_kJ_per_mol": {"298 K": 352, "500 K": 317, "700 K": 283}, "D3(BJ)_dispersion's_part_of_PBE0's_value_kJ_per_mol": 8.5}, "the_broken_bond_in_PBE0-D3(BJ)": {"ligand": "Me", "distances_Å": {"Si–C": 1.866}, "bond_order": 0.86, "relaxed_force_constant_N_per_m": 290, "ligand's_intrinsic_charge_e": -0.31, "ligand's_Bader_charge_e": -0.71, "electronic_energy_to_part_the_unrelaxed_fragments_kJ_per_mol": 431, "their_relaxation_afterwards_kJ_per_mol": {"the rest": 0, "the ligand": -36}}, "ceilings_on_the_rate": {"method": "A rough ceiling, as no path was searched: the equilibrium constant, times the rate at which the two products would rejoin if every collision of hard spheres 5 Å across did so, and at most kT/h. A barrier to rejoining, a change of spin or the need to line up makes the real rate lower, perhaps by powers of ten. It's the forward rate alone, in the high-pressure limit, so a small molecule at a reactor's pressure can be far slower, and a surface far faster. The rates aren't checked against measurements, and an error of 10 kJ/mol changes one 8-fold at 300 °C. The methods share their entropies, whose error can be tenfold too, and isn't in the spread.", "200 °C": {"log10_of_the_rate_per_s": {"ωB97M-V": -25.5, "PBE0-D3(BJ)": -23.0, "r²SCAN-D4": -21.2, "ωB97M(2)": -25.2, "CCSD(T)": -24.3}, "spread_across_methods_in_powers_of_ten": 4.3, "in_ωB97M-V": {"set_by": "the products' parting", "ΔH_kJ_per_mol": 403, "log10_of_the_prefactor_of_exp(−ΔH/RT)_per_s": 19.0}}, "300 °C": {"log10_of_the_rate_per_s": {"ωB97M-V": -17.8, "PBE0-D3(BJ)": -15.7, "r²SCAN-D4": -14.2, "ωB97M(2)": -17.5, "CCSD(T)": -16.8}, "spread_across_methods_in_powers_of_ten": 3.5, "in_ωB97M-V": {"set_by": "the products' parting", "ΔH_kJ_per_mol": 402, "log10_of_the_prefactor_of_exp(−ΔH/RT)_per_s": 18.9}}, "400 °C": {"log10_of_the_rate_per_s": {"ωB97M-V": -12.3, "PBE0-D3(BJ)": -10.6, "r²SCAN-D4": -9.3, "ωB97M(2)": -12.1, "CCSD(T)": -11.5}, "spread_across_methods_in_powers_of_ten": 3.0, "in_ωB97M-V": {"set_by": "the products' parting", "ΔH_kJ_per_mol": 401, "log10_of_the_prefactor_of_exp(−ΔH/RT)_per_s": 18.8}}}, "species": [{"species": "SiMe3(OSiH3)", "name": "trimethyl(siloxy)silane", "formula": "C3H12OSi2", "spin": "singlet", "starts_relaxed": {"by the learned potential": 24, "by DFT, until clearly higher": 3}, "in_PBE0-D3(BJ)": {"bonds_to_the_centre": [{"ligand": "Me", "count": 3, "distances_Å": {"Si–C": 1.861}, "bond_order": 0.87, "relaxed_force_constant_N_per_m": 296, "ligand's_intrinsic_charge_e": -0.3}, {"ligand": "OSiH3", "count": 1, "distances_Å": {"Si–O": 1.653}, "bond_order": 0.76, "relaxed_force_constant_N_per_m": 424, "ligand's_intrinsic_charge_e": -0.48}], "angles_degrees": {"C–Si–C": [110, 111], "C–Si–O": [107, 109]}, "centre's_charge_e": {"intrinsic": 1.4, "Bader": 2.97}, "dipole_moment_D": 1.06, "highest_filled_level_eV": -8.12, "orbital_gap_eV": 7.81, "zero_point_energy_kJ_per_mol": 368.9, "entropy_at_298_K_J_per_mol_K": 426, "strongest_harmonic_infrared_bands_[cm⁻¹,km/mol]": [[864, 397], [955, 137], [985, 297], [1091, 462], [2202, 234]], "atoms_Å": "Si 0.000 0.000 0.000; C 1.074 -0.865 -1.250; H 2.132 -0.721 -1.021; H 0.891 -0.477 -2.254; H 0.874 -1.939 -1.261; C 0.348 -0.622 1.725; H 1.397 -0.474 1.990; H -0.262 -0.100 2.465; H 0.129 -1.689 1.806; C -1.807 -0.210 -0.414; H -2.441 0.321 0.299; H -2.093 -1.265 -0.392; H -2.027 0.176 -1.411; Si 0.070 3.044 0.625; O 0.378 1.607 -0.074; H 0.435 3.017 2.068; H -1.373 3.387 0.516; H 0.871 4.087 -0.059"}}, {"species": "SiMe2(OSiH3)", "name": "dimethyl(siloxo)silicon", "formula": "C2H9OSi2", "spin": "doublet", "⟨S²⟩_in_ωB97M-V": 0.751, "starts_relaxed": {"by the learned potential": 24, "by DFT, until clearly higher": 3}, "in_PBE0-D3(BJ)": {"bonds_to_the_centre": [{"ligand": "Me", "count": 2, "distances_Å": {"Si–C": 1.868}, "bond_order": 0.92, "relaxed_force_constant_N_per_m": 278, "ligand's_intrinsic_charge_e": -0.28}, {"ligand": "OSiH3", "count": 1, "distances_Å": {"Si–O": 1.651}, "bond_order": 0.82, "relaxed_force_constant_N_per_m": 425, "ligand's_intrinsic_charge_e": -0.47}], "angles_degrees": {"C–Si–C": [112], "C–Si–O": [107, 109]}, "centre's_charge_e": {"intrinsic": 1.04, "Bader": 2.22}, "centre's_intrinsic_spin_population": 0.81, "dipole_moment_D": 0.97, "highest_filled_level_eV": -5.38, "orbital_gap_eV": 3.71, "zero_point_energy_kJ_per_mol": 270.3, "entropy_at_298_K_J_per_mol_K": 401, "strongest_harmonic_infrared_bands_[cm⁻¹,km/mol]": [[954, 131], [976, 402], [1085, 456], [2207, 115], [2234, 120]], "atoms_Å": "Si 0.000 0.000 0.000; C 0.136 -0.108 1.860; H 1.187 -0.203 2.151; H -0.272 0.789 2.329; H -0.405 -0.973 2.245; C 0.938 1.474 -0.675; H 0.872 1.524 -1.763; H 0.537 2.403 -0.268; H 1.995 1.404 -0.399; Si 0.903 -2.202 -2.011; O 0.645 -1.388 -0.619; H 1.708 -3.408 -1.702; H 1.642 -1.355 -2.984; H -0.389 -2.611 -2.621"}}, {"species": "Me", "name": "methyl radical", "formula": "CH3", "smiles": "[CH3]", "spin": "doublet", "⟨S²⟩_in_ωB97M-V": 0.753}], "run_times": ["search over shapes, conformers and spins, with the learned potential OrbMol-v2, 3 runs (4 to 18 atoms): 14 to 51 s each on 4 vCPUs (AMD EPYC).", "PBE0-D3(BJ) relaxations and vibrations, in the DFT code (18 atoms): 127 s on 8 vCPUs (AMD EPYC).", "single points in four functionals, with PBE0's charges and bond orders, in the DFT code (18 atoms): 64 s on 8 vCPUs (AMD EPYC).", "PBE0-D3(BJ) relaxations and vibrations, in the DFT code, 2 runs (4 to 14 atoms): 14 to 165 s each on 4 vCPUs (AMD EPYC, Intel Xeon).", "single points in four functionals, with PBE0's charges and bond orders, in the DFT code, 2 runs (4 to 14 atoms): 15 to 82 s each on 4 vCPUs (AMD EPYC).", "CCSD(T) in a triple-zeta basis, and MP2 in a quadruple-zeta one, in the DFT code, 2 runs (14 to 18 atoms): 122 to 157 s each on 16 vCPUs (AMD EPYC, Intel Xeon).", "CCSD(T) in a triple-zeta basis, and MP2 in a quadruple-zeta one, in the DFT code (4 atoms): 4 s on 4 vCPUs (AMD EPYC).", "PBE0-D3(BJ) single points of the two unrelaxed fragments, in the DFT code (14 atoms): 9 s on 4 vCPUs (AMD EPYC)."]}